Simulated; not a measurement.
{"formula": "BN", "space_group": "R3m", "property": "relaxed structure and formation energy", "method": {"name": "r²SCAN+rVV10", "program": "dft", "known_error": "On layered crystals in our tests, it missed measured formation enthalpies by 0.08 eV per atom and volumes by 1.9% on average. Its competing phases and elements may have used any of our builds. Put on one zero, their energies agreed within 0.13 meV per atom in nine of ten, but about one magnetic run in fifty ended in another state."}, "notes": ["The hull is built from a list of measured and predicted phases of these elements, in the same method. Most of those were relaxed by a learned potential and then loosely by DFT, which in a few left the potential's cell as it was.", "The formation energy is relative to α-rhombohedral B and N₂ molecules.", "The gap in r²SCAN+rVV10 is typically 20 to 30% too narrow, by our tests."], "structure": {"cell": {"a": 2.5, "c": 9.759}, "sites": [["B", "3a", 0, 0, 0], ["N", "3a", 0, 0, 0.333]], "relaxed_in": "r²SCAN+rVV10", "before_relaxation": {"source": "a calculated one from the Open Quantum Materials Database", "space_group": "Cm", "cell": {"a": 4.333, "b": 2.503, "c": 3.387, "beta": 117.71}, "sites": [["B", "2a", 0, 0, 0], ["N", "2a", 0.3319, 0, 0.9963]]}}, "values": {"formation_energy_eV_per_atom": -1.41, "energy_above_hull_meV_per_atom": 0, "cohesive_energy_eV_per_atom": 6.96, "band_gap_eV": 4.61, "gap_is_direct": false, "least_direct_gap_eV": 5.32, "density_g_per_cm3": 2.34, "volume_Å3_per_atom": 8.81, "magnetic_order": "none", "dimensions_of_bonding": 2, "is_polar": true, "nearest_neighbours_Å": {"B–N": 1.44}, "neighbours": {"B": "3 N at 1.44 Å", "N": "3 B at 1.44 Å"}, "lowest_mixture_of_other_formulas": [{"formula": "B13N2", "space_group": "R-3m", "share_of_atoms": 0.577, "formation_energy_eV_per_atom": -0.243, "structure_is_from": "the Materials Project"}, {"formula": "N2", "space_group": "P4_2/mnm", "share_of_atoms": 0.423, "formation_energy_eV_per_atom": -0.047, "structure_is_from": "the Materials Project"}], "energy_above_that_mixture_meV_per_atom": -1250}, "measured": ["Measured on BN (phase not stated): cohesive energy 6.68 eV per atom (bulk 3D crystal).", "Measured on BN (zincblende, F-43m): cohesive energy 6.7 eV per atom.", "Measured on BN (phase not stated): cohesive energy 1299 kJ/mol, or 6.732 eV per atom (heats of formation).", "Measured: density 2.25 g/cm³ (rhombohedral).", "Measured: formation enthalpy -247.6 kJ/mol, or -1.283 eV/atom (r-BN (rhombohedral), 298 K, derived from measured w-BN to r-BN transformation enthalpy, transformation enthalpy calorimetry).", "Measured: formation enthalpy -247.6 kJ/mol (r-BN (rhombohedral), 298 K, derived from measured w-BN to r-BN transformation enthalpy, transformation enthalpy calorimetry).", "Measured: optical gap 5.95 eV (3-layer polytype, 8 K, micro-photoluminescence).", "Measured on BN (hexagonal (layered), P63/mmc): smallest direct gap 6.42 eV (film, 300 K, photocurrent excitation spectroscopy).", "Measured on BN (hexagonal (h-BN), P63/mmc): smallest direct gap 6.4 eV (film, 300 K, photocurrent spectroscopy).", "Measured on BN (F-43m): volume 5.91 Å³/atom (diffraction)."], "notes_on_the_results": {"notes": ["DFT reaches this structure both by itself and after a learned potential has taken the relaxation's first steps. No distortion of lower symmetry was looked for, except any that an order of spins or orbitals brings, so the crystal may be unstable against one.", "The crystal's relaxation began in space group Cm with 2 atoms in the primitive cell, and ended within 0.03 Å of the higher symmetry of space group R3m.", "Through its 3 N, B shares corners with 6 B (B–N–B 120°).", "The strongest bonds, judged by their lengths, form layers, and the shortest contact between those is B–N at 3.25 Å.", "Another structure of this formula, a measured one (COD 9008997) in space group P6_3/mmc, lies 1 meV per atom above the crystal, which counts as a tie, and has nearly the same volume.", "No moments survive from a start with parallel spins.", "The band gap is indirect, from a point near k = (0.31, 0.31, 0) to the zone-boundary point k = (0, 0.5, 1). The least direct gap lies at a point near k = (0.34, 0.32, 0.48). Here k is in the reciprocal axes of the conventional cell."]}, "run_times": {"relaxation_and_ground_state": ["The learned potential PET-MAD, first guess at the structure, which DFT may not use (2 atoms): 13 s on 4 vCPUs (AMD EPYC).", "r²SCAN+rVV10 single point, 2 runs (2 atoms, spin-polarised): 6 s (405 k-points) and 6 s (567 k-points) on 4 vCPUs (AMD EPYC).", "r²SCAN+rVV10 relaxation, 5 runs (2 atoms): from 6 s (486 k-points, 2 steps) to 11 s (2,304 k-points, 2 steps) on 4 vCPUs (AMD EPYC), summing to 42 s.", "r²SCAN+rVV10 single point with band energies, 4 runs (2 atoms, 486 k-points): from 4 s (bands at 30 k-points) to 7 s (bands at 773 k-points) on 4 vCPUs (AMD EPYC), summing to 21 s.", "Together these used 5.9 vCPU-minutes."]}}